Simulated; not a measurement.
{"title": "On bare β-Ga₂O₃(010), Al(C₂H₅)₃ converts the oxide: one Ga atom leaves with C₂H₅ ligands, and the rest of the reagent stays", "sort": "conversion", "process": "A model of a step in thermal atomic layer etching. Materials and reagents are varied systematically, so this pair needn't be a known or workable etch.", "surface": "bare β-Ga₂O₃(010). The reacting atom is one of the top Ga atoms, chosen for its low coordination. It starts with 3 O as neighbours.", "notation": "Each energy is that of its equation's right side less the left, so it's negative where energy is released. What isn't in square brackets is a gas.", "series": [{"series": "On oxides, Al(C₂H₅)₃ converts the oxide: a metal atom leaves with C₂H₅ ligands, and the rest of the reagent stays", "what_changes": "the surface", "here": "bare β-Ga₂O₃(010)"}], "method": {"slab": "The slab was cut from the bulk crystal, with 6 planes, of which the lowest 2 are held. Its back is bare and relaxed. For this record DFT relaxed all but the 40 held atoms of the slab's 120 (Ga₄₈O₇₂), in a periodic cell of 11.59 by 12.21 Å at 104° (1.37 nm²) that is 27.5 Å high.", "dft": "Plane-wave PAW DFT in our DFT code, with a cutoff of 570 eV (around which the plane waves fade out), the Γ point alone, Gaussian smearing of 0.02 eV and a dipole correction. Each gas is one molecule in a box, at the same cutoff. Structures were converged on r²SCAN+rVV10's own forces, to 0.03 eV/Å unless a doubt says otherwise, by our optimiser, in which a learned potential only chooses the next point. Each energy is then a single point with a search for lower electronic states, magnetic ones included. The values in HSE06-D3(BJ), rev-vdW-DF2, RPBE and ωB97M-V are such single points on r²SCAN+rVV10's structures, and not those methods' own minima or saddles. RPBE has no dispersion term, so can put a state that dispersion binds, as it does a large adsorbed molecule, far too high.", "search": "Each changed surface was searched with the potential PET-MAD-S 1.6, learned from r²SCAN without spin, with D3(BJ) added, in 480 relaxations from random starts, short hot dynamics, ligands placed anew and hops of anions. Only forms in which every ligand is whole and bonded to some metal atom or the new centre, and no other metal atom has moved by over 1.6 Å, were counted. Those counts include a deeper search, from new starts and with more moves of anions, for the surface with 1 Al in place of its Ga atom. Molecules' shapes and spins were searched with the learned potential OrbMol-v2. DFT relaxed the lowest one or few of each, and its own lowest is given. A lower form may exist."}, "known_errors": ["This sort of step hasn't been checked against measurements on surfaces.", "A search with twice the effort and another seed led DFT to a form of one of the changed surfaces over 0.1 eV lower in 11 of 46 repeated cases (by up to 1.33 eV). Those repeats were made without any deeper search. On halides, slabs with 1.5 to 2.1 times the atoms changed 12 cases' energies by 0.076 eV on average (2.1% of their mean size), and by at most 0.22. VASP, on the same structures and where it found the same total moments, changed 26 cases' energies by 0.035 eV on average (1.3% of their mean size), and by at most 0.18. A finer k-mesh changed 24 cases' energies by 0.007 eV on average (0.2% of their mean size), and by at most 0.08.", "With two or more ligands on the atom, one search alone can miss a far lower form. ", "Molecules and crystals passed our check of the changes between like cases, against measured or tabulated enthalpies, which include the vibrations that these energies lack. r²SCAN+rVV10's mean errors, with their shares of the enthalpies' mean size, were 0.17 eV (5%) for 19 sublimations of halides, 0.10 eV (9%) for 13 gaseous dimers and adducts, 0.31 eV (33%) for 9 gas reactions that each exchange two to four F for Cl (half of it from InF₃ alone) and 0.33 eV (35%) for 4 reactions that form gaseous acetylacetonates. In the first two groups its values mostly lie above the enthalpies. On r²SCAN+rVV10's structures the four shares were 4, 8, 50 and 52% in HSE06-D3(BJ); 11, 10, 39 and 46% in rev-vdW-DF2; 43, 42, 41 and 53% in RPBE; 4, 5, 35 and 24% in ωB97M-V.", "Energies are electronic ones, extrapolated to no smearing, with no zero-point, thermal or entropy terms and no spin–orbit coupling. They hold for this slab and coverage, and the slab's size wasn't varied for this case.", "These are differences between minima. No barrier was calculated, nor any decomposition of the ligands, and each gas is the one written molecule, though some would condense or form larger ones.", "A conversion counts from the free reagent and the bare surface, so it includes the binding of all that stays. The merely adsorbed reagent may lie far lower, so a negative value doesn't show that the oxide is etched."], "values": [{"quantity": "energy of the conversion", "definition": "[the starting surface] + Al(C₂H₅)₃ → [the surface with 1 Al in place of its Ga atom] + Ga(C₂H₅)₃", "eV": {"r²SCAN+rVV10": -2.4, "HSE06-D3(BJ)": -2.5, "rev-vdW-DF2": -2.32, "RPBE": -2.48, "ωB97M-V": -2.39}, "agreement": "The 4 methods with dispersion agree on the sign, and span 0.18 eV, or 8% of r²SCAN+rVV10's value. RPBE, without dispersion, has the same sign as r²SCAN+rVV10."}], "notes": ["In the converted surface, 1 of the surface's own O has changed site. That state's energy includes this, on which the methods can differ much."], "states": {"about": "All of these are r²SCAN+rVV10's, unless a key names another method. An atom's number is its place in the cell, and a bonded neighbour is any atom within about 1.3 times the sum of the covalent radii. A slab's gap and edges are those of the whole thin slab at its k-points, surface states and underside included, so they aren't the material's own. Where a molecule has no bound empty level, its LUMO is a state of its box. The dipole is the whole cell's, and is positive where its positive end is on top. Numbers differ from state to state. Positions are those of the reacting atom, its ligands and their bonded neighbours, or of the atoms around a vacancy, with the vacuum along +z.", "each": [{"state": "the starting surface", "formula": "Ga₄₈O₇₂", "bonded_neighbours_Å": {"Ga104": "O111 1.73, O116 1.79, O98 1.83"}, "bonds_that_tie_it_to_the_surface_Å": {"Ga104": [1.73, 1.79, 1.83]}, "bader_charges_e": {"Ga104": 1.85}, "gap_eV": {"r²SCAN+rVV10": 1.92, "HSE06-D3(BJ)": 3.11}, "band_edges_from_the_vacuum_eV": {"r²SCAN+rVV10": {"highest_filled": -6.41, "lowest_empty": -4.48}, "HSE06-D3(BJ)": {"highest_filled": -7.19, "lowest_empty": -4.08}}, "dipole_e_Å": 0.0, "positions_Å": "O98 4.44 11.78 12.22; Ga104 4.29 10.41 13.43; O111 2.68 9.92 13.80; O116 5.84 9.57 13.76"}, {"state": "Al(C₂H₅)₃", "formula": "AlC₆H₁₅", "bonded_neighbours_Å": {"Al1": "C9 1.96, C2 1.96, C16 1.96"}, "bader_charges_e": {"Al1": 2.32, "C16": -0.7}}, {"state": "the surface with 1 Al in place of its Ga atom", "formula": "AlGa₄₇O₇₂", "other_starts_relaxed_by_dft_lie_higher_by_eV": [0.0, 0.19, 0.46, 0.46], "bonded_neighbours_Å": {"Al120": "O115 1.70, O98 1.77, O100 1.78, O76 1.90, Ga86 3.14"}, "bonds_that_tie_it_to_the_surface_Å": {"Al120": [1.7, 1.77, 1.78, 1.9]}, "bader_charges_e": {"Al120": 2.56}, "gap_eV": {"r²SCAN+rVV10": 1.97, "HSE06-D3(BJ)": 3.14}, "band_edges_from_the_vacuum_eV": {"r²SCAN+rVV10": {"highest_filled": -7.09, "lowest_empty": -5.12}, "HSE06-D3(BJ)": {"highest_filled": -7.91, "lowest_empty": -4.78}}, "dipole_e_Å": -0.58, "positions_Å": "O76 5.83 9.89 10.80; Ga86 8.70 9.31 12.48; O98 4.47 11.72 12.21; O100 7.15 11.95 12.29; O115 6.01 9.59 13.79; Al120 5.89 10.71 12.51"}, {"state": "Ga(C₂H₅)₃", "formula": "GaC₆H₁₅", "other_starts_relaxed_by_dft_lie_higher_by_eV": [0.03], "bonded_neighbours_Å": {"Ga1": "C2 1.97, C16 1.97, C9 1.97"}, "bader_charges_e": {"Ga1": 1.26, "C2": -0.36, "C9": -0.36, "C16": -0.36}, "homo_lumo_gap_eV": {"r²SCAN+rVV10": 4.8, "HSE06-D3(BJ)": 5.54}, "positions_Å": "Ga1 9.76 9.55 7.82; C2 10.83 11.03 7.08; C3 12.34 10.83 7.14; H4 10.54 11.95 7.61; H5 10.50 11.19 6.05; H6 12.65 9.94 6.59; H7 12.69 10.71 8.17; H8 12.89 11.68 6.72; C9 7.79 9.67 7.82; C10 7.21 10.95 7.22; H11 7.45 9.55 8.86; H12 7.40 8.79 7.30; H13 7.51 11.07 6.17; H14 7.56 11.84 7.75; H15 6.12 10.97 7.24; C16 10.66 7.96 8.55; C17 9.72 6.90 9.14; H18 11.38 8.30 9.30; H19 11.27 7.53 7.75; H20 9.02 6.53 8.39; H21 9.13 7.29 9.96; H22 10.27 6.03 9.52"}]}, "run_times": ["r²SCAN+rVV10 relaxation in our DFT code, with the learned potential PET-MAD choosing the steps, 6 runs (120 atoms): 43 to 130 s each on 16 vCPUs (AMD EPYC, Intel Xeon).", "r²SCAN+rVV10 single point in our DFT code, with a search for lower electronic states, 6 runs (120 atoms): 58 to 184 s each on 16 vCPUs (AMD EPYC, Intel Xeon).", "search for low forms with the learned potential PET-MAD and D3(BJ), 4 runs (120 to 122 atoms): 1,911 to 3,178 s each on 16 vCPUs (AMD EPYC, Intel Xeon).", "search for low forms with the learned potential PET-MAD and D3(BJ) (120 atoms): 2,287 s on 32 vCPUs (AMD EPYC).", "rev-vdW-DF2 single point in our DFT code, with a search for lower electronic states, 2 runs (120 atoms): 42 to 182 s each on 16 vCPUs (AMD EPYC, Intel Xeon).", "RPBE single point in our DFT code, with a search for lower electronic states, 2 runs (120 atoms): 30 to 75 s each on 16 vCPUs (AMD EPYC).", "HSE06-D3(BJ) single point in our DFT code, with a search for lower electronic states (120 atoms): 12 s on one H200.", "ωB97M-V single point in our DFT code, with a search for lower electronic states (120 atoms): 27 s on one H200.", "search for a molecule's low forms with the learned potential OrbMol-v2, 2 runs (22 atoms): 101 to 111 s each on 8 vCPUs (AMD EPYC).", "r²SCAN+rVV10 relaxation of a molecule in our DFT code, with the learned potential OrbMol-v2 choosing the steps, 3 runs (22 atoms): 41 to 84 s each on 16 vCPUs (AMD EPYC).", "r²SCAN+rVV10 single point of a molecule in our DFT code, with a search for lower electronic states, 2 runs (22 atoms): 65 to 109 s each on 8 vCPUs (AMD EPYC).", "rev-vdW-DF2 single point of a molecule in our DFT code, with a search for lower electronic states, 2 runs (22 atoms): 58 to 175 s each on 8 vCPUs (AMD EPYC, Intel Xeon).", "RPBE single point of a molecule in our DFT code, with a search for lower electronic states, 2 runs (22 atoms): 29 to 47 s each on 8 vCPUs (AMD EPYC).", "HSE06-D3(BJ) single point of a molecule in our DFT code, with a search for lower electronic states (22 atoms): 11 s on one H200.", "ωB97M-V single point of a molecule in our DFT code, with a search for lower electronic states (22 atoms): 29 s on one H200.", "HSE06-D3(BJ) single point in our DFT code, with a search for lower electronic states (120 atoms): 1,153 s on 16 vCPUs (Intel Xeon).", "ωB97M-V single point in our DFT code, with a search for lower electronic states (120 atoms): 1,467 s on 16 vCPUs (Intel Xeon).", "r²SCAN+rVV10 single point of a molecule in our DFT code, with a search for lower electronic states (22 atoms): 76 s on 16 vCPUs (Intel Xeon).", "HSE06-D3(BJ) single point of a molecule in our DFT code, with a search for lower electronic states (22 atoms): 89 s on 16 vCPUs (Intel Xeon).", "ωB97M-V single point of a molecule in our DFT code, with a search for lower electronic states (22 atoms): 149 s on 16 vCPUs (Intel Xeon)."]}